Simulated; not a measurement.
{"formula": "LaPO4", "space_group": "P2_1/c", "property": "relaxed structure and ground state", "method": {"name": "BEEF-vdW", "program": "VASP 6.6.1", "in_general": "The crystal is relaxed with density functional theory in VASP, a plane-wave PAW code, using BEEF-vdW, a nonlocal van der Waals functional that was trained on molecules, solids and surfaces, with spin. DFT starts from a learned potential's guess (PET-MAD or PET-OMat) where that lies near the starting structure, and from the starting structure too where the guess goes far. A few collinear magnetic orders are tried wherever a moment survives, and the relaxation keeps the starting symmetry unless such an order lowers it. All this is at 0 K, for perfectly ordered crystals, without zero-point energy, spin–orbit coupling or a Hubbard U. VASP gives the energies, forces and stresses, and our own optimiser moves the atoms and the cell, with the stress corrected for the finite cutoff."}, "values": {"volume_Å3_per_atom": 13.27, "density_g_per_cm3": 4.88, "formation_energy_eV_per_atom": -3.05, "band_gap_eV": 4.1, "least_direct_gap_eV": 4.1, "magnetic_order": "none"}, "structure": {"cell": {"a": 6.569, "b": 7.172, "c": 8.364, "beta": 126.05}, "sites": [["La", "4e", 0.1863, 0.1592, 0.285], ["P", "4e", 0.3064, 0.662, 0.1956], ["O", "4e", 0.1177, 0.6714, 0.6191], ["O", "4e", 0.1929, 0.5076, 0.2505], ["O", "4e", 0.3318, 0.6039, 0.0294], ["O", "4e", 0.4221, 0.2127, 0.1299]], "relaxed_in": "BEEF-vdW", "starting_structure": "a measured one from the Crystallography Open Database", "before_relaxation": {"space_group": "P2_1/c", "cell": {"a": 6.503, "b": 7.071, "c": 8.28, "beta": 126.59}, "sites": [["La", "4e", 0.1809, 0.1603, 0.2815], ["P", "4e", 0.3074, 0.6639, 0.1953], ["O", "4e", 0.1165, 0.6685, 0.6201], ["O", "4e", 0.1974, 0.5077, 0.2497], ["O", "4e", 0.327, 0.6071, 0.0252], ["O", "4e", 0.4176, 0.2168, 0.1277]]}}, "measured": ["Measured at an unlisted temperature: a = 6.503 Å, b = 7.071 Å, c = 8.280 Å and β = 126.59° (Ni et al., American Mineralogist 80, 21, 1995; COD 9001647). The relaxed volume is 4.2% larger. In the measured cell, the relaxed fractional coordinates put every atom within 0.04 Å of its measured place."], "notes_on_the_results": {"notes": ["Relaxed LaPO₄: space group P2_1/c, 24 atoms in the primitive cell, 13.27 Å³ per atom, 4.88 g/cm³", "Neighbours: La has 9 O at 2.51 to 2.83 Å [1 more O at 3.29 Å]. P has 4 O (1 at 1.54, 2 at 1.55 and 1 at 1.56 Å). O1 has 1 P at 1.56 Å and 3 La (1 at 2.65, 1 at 2.73 and 1 at 2.83 Å). O2 has 1 P at 1.55 Å and 2 La at 2.52 and 2.57 Å. O3 has 1 P at 1.55 Å and 2 La at 2.52 and 2.61 Å. O4 has 1 P at 1.54 Å and 2 La at 2.51 and 2.57 Å.", "Formation energy: −3.050 eV per atom, from double hcp La (space group P6_3/mmc), black P (space group Cmce; measured enthalpies start from red P or else from white P, which lies higher) and O₂ molecules.", "Magnetism: no moments survive from a start with parallel spins.", "Band gap (BEEF-vdW): 4.10 eV, direct, at the zone-boundary point k = (0.5, 0, 0). The conduction bands are as low at a point near k = (0.36, 0, −0.35), to within 0.01 eV. Here k is in the reciprocal axes of the conventional cell."]}, "run_times": {"this_calculation": ["VASP, BEEF-vdW single point, 2 runs (24 atoms): 2.5 min (16 k-points, spin-polarised, light settings) and 5.0 min (72 k-points) on 32 vCPUs (AMD EPYC).", "The learned potential PET-OMat, finite-difference Hessian to precondition DFT's relaxation (24 atoms): 14 s on 4 vCPUs (AMD EPYC).", "VASP, BEEF-vdW relaxation (24 atoms, 16 k-points, 5 steps): 7.1 min on 32 vCPUs (AMD EPYC).", "VASP, BEEF-vdW single point with band energies (24 atoms, 36 k-points, bands at 126 k-points): 7.5 min on 32 vCPUs (AMD EPYC).", "Together these used 12 vCPU-hours."]}}